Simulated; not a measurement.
{"conductor": "MoSi2 (C11b)", "boundary": "(103)[010] symmetric tilt boundary", "disorientation_deg": 78, "series": ["The resistance of grain boundaries in MoSi2 (C11b): symmetric tilt about [010]", "The resistance of grain boundaries in MoSi2 (C11b): twins by 180° about the boundary's normal", "The resistance of the (103)[010] symmetric tilt boundary in C11b conductors"], "method": "Landauer transmission at zero bias between two semi-infinite perfect crystals, from plane-wave PAW DFT in our DFT code, in r²SCAN, PBEsol and LAK (the meta-GGA of Lebeda, Aschebrock and Kümmel), all on one structure. The junction's potential comes from a slab of 99 atoms, with about 25 Å or more of each crystal, k-points that span 38 Å or more, a Gaussian smearing of 0.1 eV and no search for lower electronic states. The program then solved that slab again with Fermi–Dirac occupations at 300 K, on k-points that it chose for an error of 1% in the resistance (595 inequivalent ones in r²SCAN, where the table of runs counts the first run's). Each crystal's potential comes from a bulk run of its own. The plane waves fade out smoothly around 450 eV in r²SCAN, 300 eV in PBEsol and 570 eV in LAK. The conductance per area, G, is averaged over the electrons' energies at 300 K, with the atoms at rest, and is summed over 1,227 inequivalent k-points in r²SCAN, which the program refined. With G₁ and G₂ the perfect crystals' ballistic conductances, the specific resistance is 1/G − (1/G₁ + 1/G₂)/2, a formula that takes the arriving electrons' directions to be randomised. 1 fΩ m² is 10⁻¹⁵ Ω m².", "structure_found_by": "The clean boundary is flat, ordered and at 0 K. 3,470 trials on interatomic potentials, ranked by the learned potential PET-MAD, proposed its forms, at the crystal's own composition. r²SCAN relaxed the best in a periodic bicrystal, whose boundaries are about 12 Å apart, and this is the lowest that ended soundly, or the simplest that ties with it. It was then set between two perfect crystals at r²SCAN's lattice, which were held at the offset of that bicrystal's grains, and r²SCAN relaxed the 18 Å between them again, in a slab with about 7 Å or more of each.", "tests": "On 15 ordered grain boundaries in 11 conductors, 25 Å of each crystal in the slab changed the resistance by at most 0.5%. Relaxing a region about 10 Å thicker around each of those boundaries changed its resistance by at most 2%. As a second code, SIESTA with TBtrans repeated 200 of our smaller ordered boundaries in PBEsol, on the same structures and by the same formula. Of those, 95 had a guest, and 183 were drawn at random. It gave no result on 2 more. Our DFT code's whole resistance differed from SIESTA's by a median 1.3%, and by at most 20%.", "lab_check": "We found no usable measurement of the resistance of a boundary or fault in such a compound. On elemental metals' clean boundaries this method missed its lab check, as in earlier studies, since real polycrystals resisted up to several times as much.", "doubts": ["Some of these results are doubtful; see the notes after them."], "results": {"r²SCAN": {"specific_resistance_fOhm_m2": 8.37, "conductance_per_fOhm_m2": 0.06404, "perfect_crystal's_ballistic_conductance_per_fOhm_m2": 0.138, "percent_of_channels_reflected": 53.6, "program's_estimate_of_the_k_sum's_error_in_the_conductance_percent": 0.6}, "PBEsol": {"specific_resistance_fOhm_m2": 7.22, "conductance_per_fOhm_m2": 0.07325, "perfect_crystal's_ballistic_conductance_per_fOhm_m2": 0.156, "percent_of_channels_reflected": 52.9, "program's_estimate_of_the_k_sum's_error_in_the_conductance_percent": 0.6}, "LAK": {"specific_resistance_fOhm_m2": 9.6, "conductance_per_fOhm_m2": 0.05602, "perfect_crystal's_ballistic_conductance_per_fOhm_m2": 0.121, "percent_of_channels_reflected": 53.8, "program's_estimate_of_the_k_sum's_error_in_the_conductance_percent": 0.6}}, "range_across_methods_as_percent_of_their_mean": 28.3, "resistivity_that_one_such_boundary_across_a_line_every_10_nm_would_add_uOhm_cm": {"r²SCAN": 83.7, "PBEsol": 72.2, "LAK": 96.0}, "copper_calculated_likewise": {"boundary": "Σ5 (210)[001] symmetric tilt boundary", "specific_resistance_fOhm_m2": {"r²SCAN": 0.142, "PBEsol": 0.14, "LAK": 0.146}, "this_boundary's_over_that": {"r²SCAN": 59, "PBEsol": 52, "LAK": 66}}, "the_boundary": {"about": "In r²SCAN, for the clean boundary in the periodic bicrystal. A bond joins unlike atoms within 3.28 Å. An atom is disturbed if its neighbours lie, as a root mean square, over a tenth of the shortest bond from their places in either grain.", "lattice_constants_A": [3.202, 3.202, 7.818], "energy_J_m2": 0.788, "excess_volume_A3_per_A2": 0.0, "repeat's_area_A2": 19.8, "the_boundary's_plane_is": "no mirror or glide plane", "disturbed_atoms_per_nm2": 15.1, "net_bonds_missing_per_nm2": 0.0, "shortest_distances_A": {"bicrystal": {"Mo–Mo": 3.19, "Mo–Si": 2.57, "Si–Si": 2.57}, "bulk": {"Mo–Mo": 3.2, "Mo–Si": 2.6, "Si–Si": 2.58}}}, "its_electrons": {"method": "r²SCAN", "percent_reflected_at_0.15_eV_below_the_Fermi_level_at_it_and_0.15_eV_above": [57, 54, 49], "least_and_most_Bader_charge_e": {"between_the_crystals": {"Si": [-0.12, -0.05], "Mo": [0.11, 0.16]}, "in_the_lower_crystal": {"Mo": 0.16, "Si": -0.08}}}, "structure": {"repeat_in_the_plane_A": [[3.2018, 0.0, 0.0], [1.6009, 6.1925, 0.0]], "lower_crystal": {"fills_the_heights_below_A": 3.03, "vectors_A": [[3.2018, 0.0, 0.0], [1.6009, 6.1925, 0.0], [0.0, -2.4832, 2.0212]], "atoms_A": [["Mo", 0.842, 3.096, 6.061], ["Si", 0.842, 4.751, 8.095], ["Si", 0.842, 6.377, 10.092]]}, "atoms_between_A": [["Si", 0.842, 1.449, 4.022], ["Mo", 4.044, 5.584, 4.044], ["Si", 2.443, 3.529, 4.048], ["Si", 2.444, 5.156, 6.047], ["Mo", 0.841, 3.102, 6.063], ["Si", 2.443, 1.047, 6.073], ["Si", 2.443, 2.676, 8.066], ["Mo", 0.841, 0.618, 8.086], ["Si", 4.042, 4.762, 8.092], ["Mo", 2.468, 4.337, 10.102], ["Si", 2.438, 0.202, 10.103], ["Si", 0.835, 2.283, 10.102], ["Si", 2.401, 6.028, 12.123], ["Si", 4.002, 3.865, 12.123], ["Mo", 2.401, 1.856, 12.123], ["Si", 0.766, 2.283, 14.144], ["Si", 2.365, 0.202, 14.143], ["Mo", 2.334, 4.337, 14.144], ["Si", 3.963, 4.762, 16.154], ["Mo", 0.76, 0.618, 16.16], ["Si", 2.36, 2.676, 16.18], ["Si", 2.36, 1.047, 18.173], ["Mo", 3.961, 3.102, 18.183], ["Si", 2.359, 5.156, 18.199], ["Si", 2.36, 3.529, 20.198], ["Mo", 3.96, 5.584, 20.202], ["Si", 0.759, 1.449, 20.223]], "upper_crystal": {"fills_the_heights_above_A": 21.216, "vectors_A": [[-3.2018, 0.0, 0.0], [-1.6009, -6.1925, 0.0], [0.0, 2.4832, 2.0212]], "atoms_A": [["Mo", 3.96, 3.096, 18.184], ["Si", 3.96, 1.441, 20.217], ["Si", 3.96, -0.184, 22.215]]}}, "notes_on_the_results": {"doubts": ["In r²SCAN, PBEsol and LAK: a crystal has few channels. "]}, "run_times": ["r²SCAN relaxation between two leads, in our DFT code (45 atoms): 26 s on 16 vCPUs (AMD EPYC).", "r²SCAN transmission in our DFT code (99 atoms): 246 s on one H200.", "PBEsol transmission in our DFT code (99 atoms): 168 s on one H200.", "LAK transmission in our DFT code (99 atoms): 309 s on one H200."]}